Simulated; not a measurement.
{"formula": "TbAg2Si2", "space_group": "I4/mmm", "property": "surface energy and work function", "of": {"face": "(1 0 1)", "termination": "half a plane of Tb, with Ag at 0.97 Å beneath it as cut"}, "method": {"name": "r²SCAN on a slab", "program": "our DFT code", "known_error": "In our r²SCAN tests, work functions were 0.2 eV too low on average and up to 0.7 (37 faces of 16 crystals), and five elements' mean surface energies within 21% of measurement; compounds' are untested."}, "notes": ["The surface stress is rough: in our test on one face of a metal, it went from 0.8 to 1.9 N/m with the mesh and the thickness.", "The cut leaves half of one plane on each side, and a face that ends in a whole plane can have very different values.", "The cut breaks 16.8 Tb–Ag (3.38 Å), 16.8 Tb–Si (3.14 Å), 8.4 Ag–Ag (2.93 Å) and 8.4 Ag–Si (2.58 Å) bonds per nm², for the two new faces together.", "The slab is bare and stoichiometric. A learned potential (PET-OMat) chose its cut and starting positions, from which r²SCAN relaxed it. A reconstruction may have been missed, and no other thickness was tried.", "The remaining notes are on the crystal's structure and ground state.", "Tb is calculated as trivalent, with its 4f electrons held in the core, so their moment and levels are left out. Its PAW file is pslibrary's, regenerated with an added f projector that was set by agreement with VASP."], "structure": {"cell": {"a": 4.141, "c": 10.711}, "sites": [["Tb", "2a", 0, 0, 0], ["Ag", "4d", 0, 0.5, 0.25], ["Si", "4e", 0, 0, 0.3934]], "relaxed_in": "r²SCAN", "starting_structure": "a measured one from the Crystallography Open Database", "slab": {"atoms": 40, "thickness_A": 15.4, "surface_cell": {"a": 6.1, "b": 8.28, "gamma": 70.2}}}, "values": {"surface_energy_J_per_m2": 1.38, "work_function_eV": 2.85, "tensile_surface_stress_averaged_over_directions_N_per_m": 0.2, "outer_atoms_move_out_from_slab_middle_A": {"Tb": -0.42}}, "ground_state": {"method": "r²SCAN", "program": "our DFT code", "energy_above_hull_meV_per_atom": 0, "magnetic_order_without_4f_moments": "none"}, "notes_on_the_results": {"notes": ["Another cut of this face gives 1.44 J/m², as the mean of its two sides."]}, "run_times": {"this_property": ["The learned potential PET-OMat, first guess at the structure, which DFT may not use (5 atoms): 8 s on 4 vCPUs (Intel Xeon).", "The learned potential PET-OMat, screening and relaxations of candidate slabs, 3 runs (at most 112 atoms): from 28 s (1 face) to 2.8 min (12 faces) on 16 vCPUs (AMD EPYC), summing to 3.8 min.", "Our DFT code, r²SCAN relaxation in a fixed cell, 5 runs (cell with vacuum): from 16 s (15 atoms, 81 k-points, 4 steps) to 70 s (40 atoms, 30 k-points, 5 steps) on 16 vCPUs (AMD EPYC), summing to 3.6 min.", "Our DFT code, r²SCAN single point, 6 runs: from 25 s (10 atoms, 1,300 k-points) to 70 s (40 atoms, 63 k-points, cell with vacuum) on 16 vCPUs (AMD EPYC), summing to 4.9 min.", "Our DFT code, r²SCAN single point, 4 runs: from 54 s (5 atoms, 2,548 k-points) to 75 s (5 atoms, 2,340 k-points) on 4 vCPUs (AMD EPYC), summing to 4.4 min.", "Together these used 3.6 vCPU-hours.", "These runs were for 5 cuts of its faces together."]}}